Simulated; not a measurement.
{"formula": "NpP2O6F2", "space_group": "C2/m", "property": "altermagnetism and spin splitting", "method": {"name": "r²SCAN+rVV10", "program": "dft", "known_error": "Its classing of a given order agreed with a second analysis for all 137 antiferromagnets in our tests, so it is as sure as the calculated order and structure."}, "notes": ["In the calculated order, spins are opposed in all of the Np–Np pairs at 5.33 Å and in none at 5.71 Å. The real crystal's pattern can be another.", "The values leave out spin–orbit coupling.", "The remaining notes are on the crystal's structure and ground state.", "A partly filled 5f shell has several states in r²SCAN, and a calculation can end in one that is up to 0.1 eV per atom above the lowest, with another gap and another ranking of the magnetic orders. An order of the 5f electrons can distort a crystal far more here than it really does: in our tests it strained a cubic one by 3.5%.", "The moments on neptunium are the spins alone, without the orbital moment, which opposes the spin and is usually as large or larger. The real moments on neptunium, and their order, may be quite different, or they may vanish.", "r²SCAN puts the filled 5f levels of neptunium too high and the empty ones too low, so the real gap may be much wider than r²SCAN's, as it was by 1.5 to 2 eV in our tests of three dioxides.", "With spin–orbit coupling a gap in r²SCAN+rVV10 is usually too narrow, so it needn't be nearer the real one than the gap without.", "r²SCAN+rVV10 can choose the wrong magnetic order, or give one to a crystal that really has none."], "structure": {"cell": {"a": 9.867, "b": 5.745, "c": 5.333, "beta": 90.56}, "sites": [["Np", "2a", 0, 0, 0], ["P", "4i", 0.3259, 0, 0.3003], ["O", "4i", 0.173, 0, 0.2721], ["O", "8j", 0.1092, 0.2795, 0.7955], ["F", "4i", 0.3523, 0, 0.5881]], "relaxed_in": "r²SCAN+rVV10", "starting_structure": "a calculated one, made by putting other elements into a structure from the Materials Project or the Crystallography Open Database and relaxing it with the learned potential PET-OMat"}, "values": {"is_altermagnet": false, "largest_spin_moment_within_a_sphere_μB": 2.6}, "ground_state": {"method": "r²SCAN+rVV10", "program": "dft", "energy_above_hull_meV_per_atom": 0, "magnetic_order": "antiferromagnetic"}, "notes_on_the_results": {"notes": ["It isn't an altermagnet, since a translation takes one spin's atoms to the other's, which makes the two spins' bands the same at every k-point. None of the orders that were searched is one.", "The remaining notes are on the crystal's structure and ground state.", "The crystal's relaxation began in space group P-3m1 with 11 atoms in the primitive cell, and didn't keep that symmetry."]}}